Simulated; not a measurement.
{"formula": "Hg3MoTe2F6", "space_group": "C2/m", "property": "a calculation that gave no result", "of": {"calculation": "magnetocrystalline anisotropy", "settings": {"functional": "r2SCAN", "self-consistent": false}}, "method": {"name": "magnetocrystalline anisotropy, for the crystal as relaxed in r²SCAN+U+rVV10 (U = 2.7 eV on Mo)", "program": "dft"}, "notes": ["The remaining notes are on the crystal's structure and ground state.", "r²SCAN+U+rVV10 can choose the wrong magnetic order, or give one to a crystal that really has none."], "caution": "The crystal's structure or ground state is in some doubt; see the notes after the results.", "structure": {"cell": {"a": 13.592, "b": 7.293, "c": 4.9, "beta": 100.28}, "sites": [["Hg", "2a", 0, 0, 0], ["Hg", "4f", 0.25, 0.25, 0.5], ["Mo", "2d", 0, 0.5, 0.5], ["Te", "4i", 0.1989, 0, 0.1026], ["F", "4i", 0.3977, 0, 0.7311], ["F", "8j", 0.0739, 0.2961, 0.7133]], "relaxed_in": "r²SCAN+U+rVV10 (U = 2.7 eV on Mo)", "starting_structure": "a calculated one from the Alexandria database"}, "ground_state": {"method": "r²SCAN+U+rVV10", "program": "dft", "energy_above_hull_meV_per_atom": 0, "magnetic_order": "ferromagnetic", "kind_of_order_is_decided_in_this_method": false}, "notes_on_the_results": {"notes": ["The anisotropy is not settled, since second variation couldn't be solved, and self-consistent runs alone aren't made for an order of so low a symmetry. The finest k-mesh has 64 points, with a smearing of 0.05 eV.", "The remaining notes are on the crystal's structure and ground state.", "The magnetic order is undecided, since the lowest states are too close to rank with confidence.", "The gap depends on the order: in r²SCAN+U+rVV10 and on the same k-points, another state, with opposed spins and no net moment, has a gap that is 0.15 eV wider.", "The gap in r²SCAN+U+rVV10 may be too narrow, but a U on Mo or W can also open a gap in a crystal that is really a metal."]}, "run_times": {"this_calculation": ["r²SCAN single point with force-theorem magnetic anisotropy, stopped by an error (12 atoms, 48 k-points, spin-polarised): 32 s on 16 vCPUs (Intel Xeon).", "r²SCAN single point, 2 runs (12 atoms, spin-polarised): 42 s (48 k-points) and 54 s (64 k-points) on 4 vCPUs (Intel Xeon).", "pymatgen, Ewald sums of magnetic dipoles: 1 s on 4 vCPUs (Intel Xeon).", "Together these used 15 vCPU-minutes."]}}